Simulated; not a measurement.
{"formula": "Hf7ZrO16", "space_group": "P1", "property": "band gap's change with temperature", "method": {"name": "the non-adiabatic theory of Allen, Heine and Cardona, with r²SCAN's electrons and harmonic phonons from displaced atoms in a supercell, and a learned potential's thermal expansion", "program": "VASP 6.6.1, with our DFT code for the Born charges, the electronic permittivity and the expansion's effect on the gap; UPET 0.3.1 for the learned potentials; phonopy 4.13.0 to test the phonons; and our own scripts for the force constants, the longest polar waves, Fröhlich's estimate and the expansion", "known_error": "In our tests on tetrahedral group IV, III–V and II–VI semiconductors, 12 slopes near 300 K were typically 12% off measurement, mostly too gentle, and 15 zero-point shifts 40% off (most against the values in Miglio et al., arXiv:2011.12765), mostly too large in size, but other crystals may err far more: in LiH the method missed nearly all of the gap's measured fall from 0 to 300 K."}, "notes": ["Each shift, and each change of the cell, is from the static crystal, whose atoms are at rest. A band edge's shift is positive upward in energy. The edges' wave vectors are the ground state's, and a real or warm crystal may order its valleys otherwise. Excitons, spin–orbit coupling and the phonons' anharmonicity are left out.", "The thermal expansion is by the quasi-harmonic approximation to first order, in the learned potential PET-OMAD, on a structure that the potential relaxed and DFT didn't. Its strains are put on the cell that is given, and DFT gives their effect on the gap.", "Such potentials' expansions are typically 10 to 20% off measurement, and sometimes far more, and they often err on which axis expands more.", "The phonons were calculated in one supercell, of 96 atoms and with one wave vector for its electrons, and interpolated to a mesh of 14×14×10, with a correction for longer polar waves.", "A broadening of the levels by 20 meV leaves the polar phonons' part of the slope unsure by about 20%, and usually too steep.", "The interpolation has the atoms' dipoles but not their quadrupoles, which overstates the piezoelectric coupling to sound, and can steepen the gap's fall by a few hundredths of a meV/K.", "With Hf, spin–orbit coupling can change an edge and its shift.", "Fröhlich's binding, αħω, is what the field of the polar phonons alone would give a carrier at its band edge, and is only for comparison. Its mass is the square of the mean of √m over directions and over the edge's bands, a polar phonon's energy from the edge.", "The gap at 300 K is the ground state's gap without spin–orbit coupling plus the shift, so it has that gap's error.", "The remaining notes are on the crystal's structure and ground state.", "The gap in r²SCAN is typically 20 to 30% too narrow, by our tests."], "values": {"slope_at_300_K_meV_per_K": -0.77, "zero_point_shift_meV": -552, "shift_at_300_K_meV": -672, "change_from_0_to_300_K_meV": -120, "band_gap_at_300_K_in_r²SCAN_eV": 4.1, "by_vibrations_at_a_fixed_lattice": {"slope_at_300_K_meV_per_K": -0.71, "zero_point_shift_meV": -532, "shift_at_300_K_meV": -643}, "by_thermal_expansion": {"slope_at_300_K_meV_per_K": -0.05, "zero_point_shift_meV": -20, "shift_at_300_K_meV": -29}, "valence_edge_at_a_fixed_lattice": {"slope_at_300_K_meV_per_K": 0.4, "zero_point_shift_meV": 259, "shift_at_300_K_meV": 323}, "conduction_edge_at_a_fixed_lattice": {"slope_at_300_K_meV_per_K": -0.32, "zero_point_shift_meV": -273, "shift_at_300_K_meV": -320}, "frohlich_coupling": {"hole": 3.3, "electron": 3.6}, "frohlich_binding_meV": {"hole": 256, "electron": 279}, "frohlich_mass_m_e": {"hole": 2.3, "electron": 2.7}, "mean_electronic_permittivity": 4.7, "mean_static_permittivity": 21.5, "mean_polar_phonon_meV": 77, "mean_phonon_meV": 46, "rms_displacement_along_one_axis_pm": {"O": {"0 K": 5.1, "300 K": 6.8}, "Zr": {"0 K": 3.1, "300 K": 5.3}, "Hf": {"0 K": 2.6, "300 K": 5.2}}, "volume_change_in_a_learned_potential_percent": {"0 K": 0.68, "300 K": 1.02}, "axes_change_at_300_K_in_a_learned_potential_percent": {"a": 0.32, "b": 0.33, "c": 0.3}}, "structure": {"cell": {"a": 7.137, "b": 7.146, "c": 7.276, "alpha": 119.25, "beta": 119.16, "gamma": 90.33}, "sites": [["Hf", "1a", 0, 0, 0], ["Hf", "1a", 0.0167, 0.0165, 0.4999], ["Hf", "1a", 0.0326, 0.5323, 0.5653], ["Hf", "1a", 0.0493, 0.5493, 0.065], ["Hf", "1a", 0.4997, 0.4991, 0.0001], ["Hf", "1a", 0.5324, 0.0313, 0.5646], ["Hf", "1a", 0.5497, 0.0486, 0.0646], ["Zr", "1a", 0.5174, 0.5161, 0.5013], ["O", "1a", 0.0004, 0.8604, 0.6645], ["O", "1a", 0.1216, 0.3709, 0.7642], ["O", "1a", 0.1782, 0.928, 0.3012], ["O", "1a", 0.1861, 0.5481, 0.398], ["O", "1a", 0.3207, 0.1787, 0.1639], ["O", "1a", 0.3693, 0.7268, 0.8975], ["O", "1a", 0.389, 0.1384, 0.8005], ["O", "1a", 0.4096, 0.6602, 0.2634], ["O", "1a", 0.5011, 0.359, 0.6654], ["O", "1a", 0.6224, 0.8726, 0.7653], ["O", "1a", 0.6784, 0.4272, 0.2992], ["O", "1a", 0.6877, 0.0481, 0.3991], ["O", "1a", 0.8202, 0.6811, 0.1643], ["O", "1a", 0.8688, 0.2279, 0.8988], ["O", "1a", 0.8918, 0.6402, 0.802], ["O", "1a", 0.9104, 0.1598, 0.2646]], "relaxed_in": "r²SCAN", "starting_structure": "an ordered model of a disordered alloy, made by putting other elements into a structure from the Materials Project or the Crystallography Open Database and relaxing it with the learned potential PET-OMat"}, "ground_state": {"method": "r²SCAN", "program": "our DFT code", "energy_above_hull_meV_per_atom": 20, "band_gap_eV": 4.77, "band_gap_with_spin_orbit_eV": 4.73, "magnetic_order": "none"}, "notes_on_the_results": {"notes": ["A second learned potential, PET-MAD, gives its own expansion, likewise of a structure that it relaxed, which moves the gap by −15 meV at 0 K and −22 meV at 300 K, with a slope of −0.040 meV/K.", "Halving that mesh moves the shifts at 0 and 300 K by 0 and 0 meV, and the slope by 0.00 meV/K.", "In VASP's runs for the vibrations, the gap between the wave vectors of the ground state's edges is 4.73 eV before any shift."]}, "run_times": {"this_property": ["Our DFT code, r²SCAN single point, 8 runs (24 atoms): from 9 s (48 k-points) to 43 s (150 k-points) on 16 vCPUs (AMD EPYC), summing to 4.6 min.", "Our DFT code, r²SCAN DFPT permittivity and Born charges with their ground state (24 atoms, 48 k-points, further k-points of its own for the field's response): 5 s on one H100 GPU.", "The learned potential PET-OMAD, relaxation, and quasi-harmonic phonons in supercells (24-atom unit cell): 5.7 min on 16 vCPUs (AMD EPYC).", "Our DFT code, r²SCAN single point with band energies, 11 runs (24 atoms, 48 k-points): from 8 s (bands at 15 k-points) to 24 s (bands at 39 k-points) on 16 vCPUs (AMD EPYC), summing to 3.1 min.", "The learned potential PET-MAD, relaxation, and quasi-harmonic phonons in supercells (24-atom unit cell): 5.7 min on 16 vCPUs (Intel Xeon)."]}}